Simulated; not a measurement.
{"formula": "LaI2Br", "space_group": "Cmcm", "property": "electric field gradients and quadrupole couplings", "method": {"name": "r²SCAN+rVV10", "program": "dft", "known_error": "In our tests on 74 crystals, 83 quadrupole couplings of various elements lay typically 10% from the measured ones, and within 25% four times in five, though small ones can be far off."}, "notes": ["The gradients are for atoms at rest. Vzz is the tensor's principal value of largest size. A coupling is the size of eQVzz/h, for the isotope's tabulated quadrupole moment Q (Stone, IAEA, INDC(NDS)-0833, 2021).", "Spin–orbit coupling is left out, which can move the gradients at and beside I. In our tests it moved some heavy elements' by next to nothing, and Bi's in Bi₂Se₃ by over half.", "The remaining notes are on the crystal's structure and ground state.", "The gap of a halide in r²SCAN+rVV10 is typically 25 to 35% too narrow, by our tests.", "With spin–orbit coupling a gap in r²SCAN+rVV10 is usually too narrow, so it needn't be nearer the real one than the gap without."], "caution": "Some of these results are doubtful; see the notes after them.", "values": {"sites": {"La": {"Vzz_1e21_V_per_m2": -5.7, "asymmetry": 0.17, "isotope": "139La", "quadrupole_coupling_size_MHz": 28.4, "highest_NQR_line_MHz": 6.06}, "I": {"Vzz_1e21_V_per_m2": -8.32, "asymmetry": 0.9, "isotope": "127I", "quadrupole_coupling_size_MHz": 138, "highest_NQR_line_MHz": 37.3}, "Br": {"Vzz_1e21_V_per_m2": -12.5, "asymmetry": 0.06, "Vzz_axis": "along c", "isotope": "79Br", "quadrupole_coupling_size_MHz": 93.5, "highest_NQR_line_MHz": 46.8}}}, "structure": {"cell": {"a": 4.335, "b": 13.704, "c": 9.965}, "sites": [["La", "4c", 0, 0.2399, 0.25], ["I", "8f", 0, 0.1387, 0.5634], ["Br", "4c", 0, 0.5925, 0.25]], "relaxed_in": "r²SCAN+rVV10", "starting_structure": "a calculated one, made by putting other elements into a structure from the Materials Project or the Crystallography Open Database and relaxing it with the learned potential PET-OMat"}, "ground_state": {"method": "r²SCAN+rVV10", "program": "dft", "energy_above_hull_meV_per_atom": 8, "magnetic_order": "none"}, "notes_on_the_results": {"notes": ["By Löwdin's projections, Br's p orbital along the axis of Vzz holds 1.87 electrons, and the two across it 1.75 each on average. These counts move charge from anions to cations, so they compare only between sites with like neighbours, and to about 0.03 electron. In our tests an imbalance of under 0.2 electron followed the gradient poorly.", "Where the asymmetry is near 1, Vzz's sign and axis say little."]}, "run_times": {"this_property": ["r²SCAN+rVV10 single point with electric field gradients (8 atoms, 144 k-points): 27 s on 4 vCPUs (Intel Xeon).", "r²SCAN+rVV10 single point (8 atoms, 144 k-points): 32 s on 4 vCPUs (Intel Xeon).", "Together these used 3.9 vCPU-minutes."]}}